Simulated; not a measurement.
{"formula": "HgCdTeSe", "space_group": "R3m", "property": "point defect", "of": {"defect": "V on Cd's site"}, "method": {"name": "r²SCAN+rVV10 supercell at one k-point, searched from several starting structures in PBEsol, corrected for its size, and set against HSE06's band edges", "program": "VASP 6.6.1, with our DFT code for the band edges and the permittivity, and pydefect 0.10.1 for the correction", "known_error": "Twenty-nine levels of Ti to Cu, nearly all in tetrahedral semiconductors, were 0.2 eV from measured ones on average, but both in gaps of over 3.5 eV were 0.8 too high; formation energies were 0.5 eV off for Schottky and Frenkel pairs, nearly all in halides, and a like calculation of neutral oxygen vacancies was 0.8 eV off; those tests had no host whose gap r²SCAN closes."}, "notes": ["Only the nearest neighbours are listed, so longer bonds may be left out."], "caution": "Some of these results are doubtful; see the notes after them.", "structure": {"cell": {"a": 4.474, "c": 21.856}, "sites": [["Hg", "3a", 0, 0, 0], ["Cd", "3a", 0, 0, 0.4892], ["Te", "3a", 0, 0, 0.6189], ["Se", "3a", 0, 0, 0.122]], "relaxed_in": "r²SCAN+rVV10", "starting_structure": "a calculated one from the Alexandria database"}, "values": {"host_band_gap_eV": 0.4, "stable_charges": [1, 0], "further_charges_may_be_stable": true, "transition_levels": [{"charges": "+1/0", "above_valence_band_eV": 0.36, "below_conduction_band_eV": 0.04}], "formation_energy_with_fermi_level_at_valence_band_top_eV": {"+1": 0.91, "0": 1.27}, "formation_energy_with_fermi_level_in_mid_gap_eV": 1.11, "growth_for_these_energies": {"favours_the_defect": "most", "chemical_potentials_from_elements_at_0_K_eV": {"V": -1.47, "Cd": -0.71}, "in_equilibrium_with": ["the phases into which the crystal would decompose, in its place", "elemental Hg", "solid CdSe from the Materials Project", "solid HgTe from the Materials Project", "solid CdTe from the Materials Project", "solid V₃Se₄ from the Materials Project"]}, "unpaired_electrons": {"+1": 2, "0": 3}}, "ground_state": {"method": "r²SCAN+rVV10", "program": "our DFT code", "energy_above_hull_meV_per_atom": 41, "magnetic_order": "none"}, "notes_on_the_results": {"notes": ["Charges from +3 to −1 were calculated, in a supercell of 48 atoms whose images lie 11.8 Å apart. There, at one mean-value k-point, away from Γ, VASP relaxed 28 defect structures with PBEsol, and then, with r²SCAN+rVV10, the best at each charge that the defect held. A relaxation stops, often at its first step in the second functional, once it is predicted to gain under 4 meV more in the first or 8 meV in the second, and that gain is counted. One that runs out of steps may have up to 50 meV left. The size correction (after Kumagai and Oba) uses a static permittivity of 13.4 to 15.1 by axis, from our DFT code's perturbation theory with r²SCAN. That functional gives this crystal next to no gap, so the permittivity is a rough one, from a coarse k-mesh that avoids the points of high symmetry.", "Aligned by the mean electrostatic potential, HSE06's valence-band top lies 0.19 eV below r²SCAN+rVV10's, and its conduction-band bottom 0.21 eV above r²SCAN+rVV10's, whose gap is 0.00 eV with the supercell's settings. Since its bands meet or nearly do, r²SCAN+rVV10's edges needn't be the same states as HSE06's, so whatever rests on them is rough. Spin–orbit coupling is left out, and may narrow that gap by up to a few tenths of an eV. Unless it is said below, a deep level stays put while those edges move, so its depth changes by that edge's shift.", "At a charge of +1, with two unpaired electrons and 89% of the atoms' spin on one V, it has 3 Se at 2.50 Å and 1 Te at 2.67 Å, where Cd had 3 Se at 2.69 Å and 1 Te at 2.83 Å. At a charge of 0, with three unpaired electrons and 90% of the atoms' spin on one V, it has 3 Se at 2.55 Å and 1 Te at 2.73 Å, where Cd had 3 Se at 2.69 Å and 1 Te at 2.83 Å.", "These energies put the crystal 41 meV per atom above its competing phases of other formulas, so it is taken as level with them, which narrows the chemical potentials' range or fixes them.", "Where V has a partly filled d or f shell, its levels are less sure, since r²SCAN misplaces such a shell. At a charge of −1 a state with two unpaired electrons lay lowest in PBEsol, but had some of its charge in a band. So the one that was kept, with four unpaired electrons, may be an excited state, and that charge more stable than it seems.", "With the Fermi level at the valence-band top, the formation energy is 2.14 eV at a charge of +3 and 2.79 eV at −1. By these runs those charges are never stable, and in a larger cell the defect may not keep them.", "The remaining notes are on the crystal's structure and ground state.", "The ground state's bands, in r²SCAN+rVV10, touch or overlap only slightly, and that functional can close a real gap."]}, "run_times": {"this_property": ["Our DFT code, r²SCAN single point, 2 runs (4 atoms): 7 s (108 k-points) and 29 s (1,728 k-points) on 4 vCPUs (AMD EPYC).", "Our DFT code, r²SCAN single point with band energies, 2 runs (4 atoms, 392 k-points): 11 s (bands at 3 k-points) and 26 s (bands at 180 k-points) on 4 vCPUs (AMD EPYC).", "Our DFT code, r²SCAN single point with band energies (4 atoms, 392 k-points, bands at 663 k-points): 16 s on 16 vCPUs (AMD EPYC).", "Our DFT code, HSE06 single point (4 atoms, 108 k-points): 21 s on 16 vCPUs (AMD EPYC).", "Our DFT code, HSE06 single point with band energies (4 atoms, 108 k-points, bands at 3 k-points): 17 s on 16 vCPUs (Intel Xeon 6975P-C).", "Our DFT code, r²SCAN single point with band energies (4 atoms, 196 k-points, bands at 4 k-points): 5 s on 4 vCPUs (Intel Xeon 6975P-C).", "Our DFT code, r²SCAN DFPT permittivity and Born charges with their ground state (4 atoms, 64 k-points): 6.3 min on 4 vCPUs (Intel Xeon Platinum 8124M).", "Our DFT code, r²SCAN DFPT Γ-point phonons with their ground state (4 atoms, 64 k-points): 31 s on one H100 GPU.", "pydefect, finite-size charge corrections, 29 runs: 2 to 3 s each on 4 vCPUs, summing to 72 s.", "Its runs, timed or not, include those on the perfect crystal, and any on an element, but not those behind its hull of competing phases."]}}